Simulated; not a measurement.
{"material": "amorphous Hf₀.₉In₀.₁O₁.₉₅ on GaN", "family": "amorphous insulators on GaN and silicon carbide", "design": {"channel": "GaN", "host": "Hf", "guest": "In", "share": 0.1, "nitrogen": 0}, "what": "one cell of amorphous Hf₀.₉In₀.₁O₁.₉₅", "formula": "Hf32In4O70", "method": "Quenched from the melt with the learned potential PET-MAD, which also gave the vibrations, and relaxed with its cell in r²SCAN (our DFT code). The gap with vibrations is from one snapshot, so its difference from the gap at rest is noisy. A gap is at Γ. It passes over one filled level for every 20 anions, and up to as many empty ones that are spread over fewer than ten atoms. The optical permittivity is from r²SCAN in VASP.", "check_against_measurements": {"summary": "Barriers for holes were compared with 18 photoemission values from three groups, mostly of simple oxides on GaN. A change of insulator within one group's values was 0.63 eV off, against 1.03 eV for predicting no change, but among the metal oxides alone it was hardly better than predicting no change. Barriers for electrons failed the same check (1.6 eV off, no better than no change), and oxynitrides, the interface's own dipole and the other properties are unchecked.", "properties": {"barrier for holes": {"bar": "missed, with an error in a change of 0.63 eV, where 0.5 was allowed and predicting no change gives 1.03", "least_change_taken_as_resolved": "0.65 eV"}}, "failed": {"barrier for electrons": "an error in a change of 1.63 eV, against a bar of 0.50 and 1.60 for predicting no change"}}, "known_limit": "Against 12 measured cases on GaN and SiC, ten of this method's conduction edges were within about 0.8 eV, as often high as low. MgO's was about 3 eV too low, and that of an oxide of Al and Ti 1.5 eV too high. So a change in the barrier for electrons between insulators was no better than predicting none.", "caveats": ["By our own rule, a cell is partly crystallised if its cations' strongest Bragg peak is over half a perfect crystal's. Glassy ones have 0.15 to 0.4 of it, and some lie between.", "The hybrid's gaps of these glasses can miss those of real films by about 2 eV either way. Silica's is 9.9 eV against a measured 8.9 (Afanas'ev and Stesmans, 2000), and MgO's barriers on GaN are 2.3 eV for holes and 0.1 for electrons, against a measured 1.2 and 2.8 (Supardan and colleagues, 2019)."], "quench_ps": 13.8, "partly_crystallised": false, "density_g_cm3": 8.844, "optical_permittivity_zz": 4.157, "gap_ev": {"r2scan": 4.074, "hse06": 5.143, "dielectric_dependent_pbe0": 5.803, "dielectric_dependent_pbe0_with_vibrations": 5.714}, "cations": {"Hf": {"anions_around": 6.344, "median_bond_angstrom": 2.107}, "In": {"anions_around": 4.75, "median_bond_angstrom": 2.087}}, "largest_force_left_ev_angstrom": 0.052, "structure_from_learned_potential": {"lattice_angstrom": [[11.069, 0.0, 0.0], [0.0, 11.069, 0.0], [0.0, 0.0, 11.069]], "sites_fractional": [["O", 0.5346, 0.5095, 0.9844], ["O", 0.2026, 0.1237, 0.9655], ["O", 0.3018, 0.4662, 0.0876], ["O", 0.738, 0.5781, 0.1623], ["O", 0.9564, 0.0703, 0.3992], ["O", 0.6386, 0.4787, 0.4225], ["Hf", 0.9652, 0.3755, 0.8039], ["Hf", 0.0548, 0.0336, 0.8596], ["Hf", 0.6695, 0.3867, 0.9006], ["Hf", 0.5615, 0.0164, 0.3036], ["Hf", 0.4721, 0.9433, 0.7401], ["Hf", 0.4702, 0.3936, 0.1207], ["Hf", 0.6263, 0.2874, 0.4119], ["O", 0.5024, 0.0656, 0.1383], ["O", 0.5347, 0.7621, 0.005], ["O", 0.0214, 0.8302, 0.516], ["Hf", 0.2995, 0.8275, 0.3007], ["O", 0.0907, 0.2462, 0.434], ["O", 0.4919, 0.3662, 0.2969], ["Hf", 0.1302, 0.0847, 0.3381], ["O", 0.6859, 0.1661, 0.2861], ["O", 0.3894, 0.2439, 0.0519], ["In", 0.3599, 0.121, 0.5276], ["Hf", 0.0333, 0.7699, 0.1728], ["O", 0.3249, 0.0357, 0.3014], ["O", 0.0529, 0.057, 0.6806], ["O", 0.8144, 0.3848, 0.2519], ["O", 0.5212, 0.2856, 0.8363], ["O", 0.1963, 0.6958, 0.2103], ["In", 0.7243, 0.4396, 0.6127], ["In", 0.1721, 0.5147, 0.2278], ["Hf", 0.7965, 0.5492, 0.3485], ["O", 0.0108, 0.2088, 0.8776], ["Hf", 0.8665, 0.958, 0.0628], ["O", 0.9518, 0.5599, 0.7624], ["O", 0.633, 0.8845, 0.1804], ["O", 0.6325, 0.9645, 0.8357], ["O", 0.0455, 0.4008, 0.1608], ["Hf", 0.5862, 0.9522, 0.0146], ["O", 0.4173, 0.0017, 0.9291], ["O", 0.7246, 0.0734, 0.0511], ["O", 0.9416, 0.1363, 0.1246], ["O", 0.3178, 0.8872, 0.1188], ["Hf", 0.9834, 0.6623, 0.6074], ["O", 0.7798, 0.8112, 0.0076], ["O", 0.6975, 0.7271, 0.7927], ["O", 0.7939, 0.2804, 0.5056], ["Hf", 0.4408, 0.5353, 0.4025], ["O", 0.9277, 0.7945, 0.7483], ["O", 0.1665, 0.7193, 0.6608], ["Hf", 0.4313, 0.396, 0.6956], ["O", 0.5161, 0.6573, 0.5422], ["O", 0.3107, 0.2891, 0.5854], ["Hf", 0.1757, 0.3893, 0.5129], ["O", 0.8378, 0.0291, 0.5966], ["O", 0.0272, 0.3214, 0.6459], ["O", 0.8809, 0.9891, 0.8731], ["O", 0.3165, 0.6922, 0.4277], ["O", 0.0424, 0.9022, 0.0357], ["O", 0.3429, 0.5055, 0.5692], ["Hf", 0.3392, 0.6877, 0.6225], ["O", 0.0908, 0.4212, 0.9336], ["O", 0.8444, 0.5586, 0.527], ["O", 0.4784, 0.8621, 0.3661], ["O", 0.272, 0.4432, 0.3617], ["O", 0.633, 0.3149, 0.0672], ["Hf", 0.6166, 0.7963, 0.4818], ["Hf", 0.8733, 0.9114, 0.4281], ["Hf", 0.6142, 0.7048, 0.1682], ["Hf", 0.3213, 0.0752, 0.1204], ["O", 0.9586, 0.6084, 0.2629], ["O", 0.8695, 0.3366, 0.0099], ["Hf", 0.065, 0.2532, 0.0519], ["In", 0.2882, 0.8301, 0.9427], ["O", 0.791, 0.7957, 0.5556], ["Hf", 0.86, 0.6903, 0.8836], ["O", 0.4748, 0.6118, 0.2391], ["Hf", 0.3679, 0.1909, 0.8746], ["O", 0.6982, 0.7047, 0.3436], ["O", 0.2013, 0.033, 0.4979], ["O", 0.5164, 0.137, 0.4383], ["Hf", 0.8924, 0.5002, 0.0999], ["O", 0.4229, 0.7741, 0.7921], ["O", 0.38, 0.5598, 0.7857], ["Hf", 0.7786, 0.2312, 0.1451], ["O", 0.0848, 0.5397, 0.5246], ["O", 0.8962, 0.8736, 0.2393], ["O", 0.1291, 0.9007, 0.2926], ["O", 0.3429, 0.8795, 0.6048], ["O", 0.6016, 0.4948, 0.753], ["O", 0.79, 0.3401, 0.7667], ["O", 0.2924, 0.3432, 0.8173], ["Hf", 0.5455, 0.6472, 0.8556], ["O", 0.7003, 0.9484, 0.3982], ["O", 0.1762, 0.177, 0.1873], ["O", 0.5563, 0.3349, 0.578], ["Hf", 0.9416, 0.18, 0.5514], ["Hf", 0.7755, 0.9077, 0.7182], ["Hf", 0.1541, 0.9066, 0.626], ["O", 0.7807, 0.5336, 0.9371], ["O", 0.3921, 0.1021, 0.7134], ["O", 0.1924, 0.9207, 0.8093], ["O", 0.6002, 0.9141, 0.6214], ["O", 0.2118, 0.6685, 0.9462], ["O", 0.9705, 0.6542, 0.0332], ["Hf", 0.251, 0.5037, 0.9196]]}, "structure_after_r2scan": {"lattice_angstrom": [[10.798, 0.062, -0.05], [0.062, 11.108, -0.118], [-0.05, -0.118, 11.415]], "sites_fractional": [["O", 0.4914, 0.495, 0.9762], ["O", 0.2093, 0.1254, 0.9536], ["O", 0.2839, 0.4531, 0.1035], ["O", 0.7263, 0.5895, 0.1769], ["O", 0.964, 0.0661, 0.3973], ["O", 0.6316, 0.4743, 0.4271], ["Hf", 0.9772, 0.385, 0.7992], ["Hf", 0.0851, 0.079, 0.8141], ["Hf", 0.6732, 0.3863, 0.9052], ["Hf", 0.5564, 0.0136, 0.2974], ["Hf", 0.4718, 0.9358, 0.7573], ["Hf", 0.4639, 0.4016, 0.1358], ["Hf", 0.6183, 0.2836, 0.412], ["O", 0.5133, 0.0605, 0.1333], ["O", 0.5559, 0.752, 0.0204], ["O", 0.0213, 0.8259, 0.5195], ["Hf", 0.2928, 0.822, 0.2838], ["O", 0.104, 0.2393, 0.4351], ["O", 0.483, 0.3562, 0.3037], ["Hf", 0.1437, 0.0815, 0.3347], ["O", 0.6834, 0.1649, 0.2827], ["O", 0.3913, 0.2447, 0.0527], ["In", 0.3669, 0.1179, 0.5454], ["Hf", 0.0114, 0.7684, 0.1831], ["O", 0.3398, 0.0247, 0.2834], ["O", 0.0836, 0.0725, 0.6447], ["O", 0.8053, 0.3878, 0.2505], ["O", 0.5411, 0.2763, 0.8281], ["O", 0.1854, 0.6961, 0.1957], ["In", 0.7261, 0.4341, 0.6159], ["In", 0.1547, 0.5178, 0.2352], ["Hf", 0.788, 0.545, 0.3571], ["O", 0.0058, 0.2253, 0.885], ["Hf", 0.8944, 0.9945, 0.0114], ["O", 0.9439, 0.5655, 0.7707], ["O", 0.6512, 0.89, 0.1826], ["O", 0.643, 0.9682, 0.8363], ["O", 0.0335, 0.4007, 0.1519], ["Hf", 0.6066, 0.9434, 0.0157], ["O", 0.4337, 0.008, 0.9328], ["O", 0.732, 0.0814, 0.0418], ["O", 0.9461, 0.1537, 0.109], ["O", 0.3128, 0.8832, 0.1034], ["Hf", 0.9772, 0.6652, 0.6149], ["O", 0.7937, 0.8493, 0.9863], ["O", 0.6931, 0.7323, 0.795], ["O", 0.799, 0.2844, 0.4993], ["Hf", 0.4257, 0.5436, 0.4033], ["O", 0.9233, 0.7946, 0.7524], ["O", 0.1675, 0.7182, 0.661], ["Hf", 0.4363, 0.3926, 0.6971], ["O", 0.5038, 0.663, 0.54], ["O", 0.3126, 0.2867, 0.5928], ["Hf", 0.1798, 0.3896, 0.5165], ["O", 0.8458, 0.0352, 0.5993], ["O", 0.0334, 0.3167, 0.6478], ["O", 0.9177, 0.0106, 0.8424], ["O", 0.3089, 0.6898, 0.4033], ["O", 0.0451, 0.8882, 0.047], ["O", 0.3432, 0.5032, 0.571], ["Hf", 0.3474, 0.6788, 0.6491], ["O", 0.1054, 0.4199, 0.9305], ["O", 0.8398, 0.5594, 0.5314], ["O", 0.4864, 0.8367, 0.3335], ["O", 0.2586, 0.4458, 0.3663], ["O", 0.6249, 0.3231, 0.0717], ["Hf", 0.6074, 0.8029, 0.4891], ["Hf", 0.8702, 0.9138, 0.4363], ["Hf", 0.5991, 0.7177, 0.1975], ["Hf", 0.3307, 0.0689, 0.1084], ["O", 0.9587, 0.5969, 0.2674], ["O", 0.8423, 0.3545, 0.0044], ["Hf", 0.084, 0.2621, 0.0491], ["In", 0.2125, 0.8303, 0.9568], ["O", 0.7866, 0.7984, 0.561], ["Hf", 0.8517, 0.6951, 0.8841], ["O", 0.4683, 0.5871, 0.2319], ["Hf", 0.3929, 0.1918, 0.8825], ["O", 0.6895, 0.6995, 0.3625], ["O", 0.2295, 0.0071, 0.4781], ["O", 0.5112, 0.1325, 0.4361], ["Hf", 0.8738, 0.505, 0.1055], ["O", 0.4325, 0.7666, 0.8008], ["O", 0.3812, 0.5559, 0.783], ["Hf", 0.7717, 0.2354, 0.1456], ["O", 0.0802, 0.5337, 0.5445], ["O", 0.8854, 0.8482, 0.2749], ["O", 0.1243, 0.9033, 0.2843], ["O", 0.3522, 0.8648, 0.6162], ["O", 0.603, 0.4926, 0.7554], ["O", 0.7981, 0.3486, 0.7707], ["O", 0.3066, 0.3381, 0.8207], ["Hf", 0.5522, 0.6417, 0.8715], ["O", 0.6887, 0.9496, 0.4098], ["O", 0.181, 0.1671, 0.1814], ["O", 0.5622, 0.3249, 0.582], ["Hf", 0.9471, 0.1814, 0.5404], ["Hf", 0.7769, 0.9127, 0.714], ["Hf", 0.165, 0.8987, 0.6138], ["O", 0.7393, 0.5576, 0.9442], ["O", 0.3792, 0.0912, 0.7244], ["O", 0.1816, 0.9221, 0.8013], ["O", 0.5963, 0.9187, 0.6294], ["O", 0.2125, 0.6551, 0.9341], ["O", 0.9496, 0.6559, 0.0406], ["Hf", 0.2753, 0.4958, 0.9314]]}, "run_times": ["r²SCAN and HSE06 on the channel's crystal in our DFT code (4 atoms): 11 s on 16 vCPUs (Intel Xeon).", "melt, quench and vibrations of the glass with PET-MAD, 6 runs (106 atoms): 1,585 to 1,782 s each on 4 vCPUs (AMD EPYC, Intel Xeon).", "r²SCAN relaxation of the glass in our DFT code, 6 runs (106 atoms): 212 to 595 s each on 16 vCPUs (AMD EPYC).", "levels of the glass in our DFT code, once with HSE06 and twice with dielectric-dependent PBE0, 6 runs (106 atoms): 540 to 1,050 s each on 16 vCPUs (AMD EPYC).", "melt and quench of the insulator on the channel with PET-MAD, 10 runs (283 atoms): 709 to 3,453 s each on 16 vCPUs (AMD EPYC, Intel Xeon).", "r²SCAN relaxation of the stack in our DFT code, 10 runs (373 atoms): 553 to 808 s each on 16 vCPUs (AMD EPYC, Intel Xeon)."]}